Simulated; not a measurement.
{"formula": "Mg3Zr", "space_group": "P4/nmm", "property": "electric field gradients and quadrupole couplings", "method": {"name": "r²SCAN", "program": "dft", "known_error": "In our tests on 74 crystals, 83 quadrupole couplings of various elements lay typically 10% from the measured ones, and within 25% four times in five, though small ones can be far off."}, "notes": ["The gradients are for atoms at rest. Vzz is the tensor's principal value of largest size. A coupling is the size of eQVzz/h, for the isotope's tabulated quadrupole moment Q (Stone, IAEA, INDC(NDS)-0833, 2021). A site's number counts its element's sites in the structure's order."], "caution": "Some of these results are doubtful; see the notes after them.", "structure": {"origin_choice": 2, "cell": {"a": 3.094, "c": 19.024}, "sites": [["Mg", "2c", 0.25, 0.25, 0.0618], ["Mg", "2c", 0.25, 0.25, 0.3097], ["Mg", "2c", 0.25, 0.25, 0.8145], ["Zr", "2c", 0.25, 0.25, 0.5593]], "relaxed_in": "r²SCAN", "starting_structure": "a calculated one from the Alexandria database"}, "values": {"sites": {"Mg1": {"Vzz_1e21_V_per_m2": -0.28, "asymmetry": 0.0, "Vzz_axis": "along c", "isotope": "25Mg", "quadrupole_coupling_size_MHz": 1.35, "highest_NQR_line_MHz": 0.406}, "Mg2": {"Vzz_1e21_V_per_m2": -0.83, "asymmetry": 0.0, "Vzz_axis": "along c", "isotope": "25Mg", "quadrupole_coupling_size_MHz": 3.99, "highest_NQR_line_MHz": 1.2}, "Mg3": {"Vzz_1e21_V_per_m2": -0.35, "asymmetry": 0.0, "Vzz_axis": "along c", "isotope": "25Mg", "quadrupole_coupling_size_MHz": 1.68, "highest_NQR_line_MHz": 0.504}, "Zr": {"Vzz_1e21_V_per_m2": -1.5, "asymmetry": 0.0, "isotope": "91Zr", "quadrupole_coupling_size_MHz": 6.4, "highest_NQR_line_MHz": 1.92}}}, "ground_state": {"method": "r²SCAN", "program": "dft", "energy_above_hull_meV_per_atom": 13, "magnetic_order": "none"}, "notes_on_the_results": {"notes": ["At Zr, a coarser mesh of k-points may change the gradient by up to a quarter, or by 0.04 × 10²¹ V/m² where it is small.", "The remaining notes are on the crystal's structure and ground state.", "Learned potentials relaxed some other structures of this formula and put them higher, and DFT didn't calculate them, so one may still be lower."]}, "run_times": {"this_property": ["r²SCAN single point with electric field gradients (8 atoms, 2,028 k-points): 7 s on 16 vCPUs (AMD EPYC).", "r²SCAN single point with electric field gradients (8 atoms, 1,024 k-points): 15 s on 4 vCPUs (AMD EPYC).", "Together these used 2.9 vCPU-minutes."]}}